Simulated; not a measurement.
{"formula": "BaIrH5", "space_group": "Pna2_1", "property": "Mössbauer parameters", "of": {"nucleus": "193Ir"}, "method": {"name": "r²SCAN", "program": "dft", "known_error": "These runs use's own PAW data, which differ from the ground state's."}, "notes": ["Spin–orbit coupling is left out, which can move the gradients at and beside Ir. In our tests it moved some heavy elements' by next to nothing, and Bi's in Bi₂Se₃ by over half.", "The remaining notes are on the crystal's structure and ground state.", "The gap in r²SCAN is typically 20 to 30% too narrow, by our tests.", "With spin–orbit coupling a gap in r²SCAN is usually too narrow, so it needn't be nearer the real one than the gap without."], "values": {"sites": {"Ir": {"isomer_shift_mm_per_s": 0.14, "quadrupole_splitting_mm_per_s": -4.42, "Vzz_1e21_V_per_m2": -28.4, "asymmetry": 0.23, "Vzz_axis": "towards a neighbouring H"}}}, "structure": {"cell": {"a": 9.578, "b": 6.847, "c": 4.934}, "sites": [["Ba", "4a", 0.1869, 0.1466, 0], ["Ir", "4a", 0.0433, 0.6474, 0.0088], ["H", "4a", 0.0208, 0.5554, 0.3375], ["H", "4a", 0.0783, 0.7885, 0.7541], ["H", "4a", 0.089, 0.8206, 0.2156], ["H", "4a", 0.1167, 0.2664, 0.5058], ["H", "4a", 0.2051, 0.551, 0.0027]], "relaxed_in": "r²SCAN", "starting_structure": "a guess, made by putting other elements into another crystal's structure, and relaxing or resizing it with learned potentials"}, "ground_state": {"method": "r²SCAN", "program": "dft", "energy_above_hull_meV_per_atom": 0, "magnetic_order": "none"}, "notes_on_the_results": {"notes": ["The parameters are for atoms at rest. Velocities are for the γ ray of 73 keV. The splitting has the sign of eQVzz, for the ground level's tabulated quadrupole moment Q of +751 mb (Stone, IAEA, INDC(NDS)-0833, 2021).", "By Löwdin's projections in the DFT code, Ir's d orbitals hold 7.99 electrons, and dxy + dx²−y² − (dxz + dyz)/2 − dz² is −0.06, with z along the axis of Vzz. These counts move charge from anions to cations, so they compare only between sites with like neighbours, and to about 0.03 electron. A positive imbalance makes Vzz more positive, but uneven p orbitals, which aren't counted, often outweigh it.", "The isomer shift is against Ir metal, from the density at the nucleus by a straight line that is fitted to the measured shifts of 7 sites. So few sites make the known error itself unsure, and five of them are complex ions, which we calculated in salts of our own choice."]}, "run_times": {"this_property": ["r²SCAN single point with electric field gradients (28 atoms, 120 k-points): 26 s on 4 vCPUs (Intel Xeon).", "r²SCAN single point (28 atoms, 120 k-points): 20 s on 16 vCPUs (Intel Xeon).", "Together these used 7.1 vCPU-minutes."]}}